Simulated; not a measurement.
{"formula": "Ag3Bi4O12", "space_group": "Im-3", "property": "magnetic ground state among collinear orders", "method": {"name": "r²SCAN", "program": "dft", "known_error": "On oxides and halides that come out as metals without a U in our tests, it told rightly whether a magnet has a net moment or is an antiferromagnet in 25 of 44, and gave moments to 32 of 38 that have no magnetic order. Its competing phases and elements may have used any of our builds. Put on one zero, their energies agreed within 0.13 meV per atom in nine of ten, but about one magnetic run in fifty ended in another state."}, "notes": ["The values leave out spin–orbit coupling."], "caution": "Some of these results are doubtful; see the notes after them.", "values": {"magnetic_order": "none", "kind_of_order_is_decided_in_this_method": true, "net_moment_μB_per_formula_unit": 0.0}, "structure": {"cell": {"a": 8.221}, "sites": [["Ag", "6b", 0, 0.5, 0.5], ["Bi", "8c", 0.25, 0.25, 0.25], ["O", "24g", 0, 0.1757, 0.3251]], "relaxed_in": "r²SCAN", "starting_structure": "a calculated one from the Alexandria database"}, "ground_state": {"method": "r²SCAN", "program": "dft", "energy_above_hull_meV_per_atom": 35}, "notes_on_the_results": {"notes": ["No lower state came from starting with parallel or opposed spins. The first, coarse run had moments, which died in the relaxation.", "By the formula's charges, there are holes on its Ag or its anions, which r²SCAN may spread too far. So the real crystal may have moments or a gap, as most other salts with such holes do in our calculations."]}}